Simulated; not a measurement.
{"formula": "Y3Sc2Mg3", "space_group": "Immm", "property": "magnetic ground state among collinear orders", "method": {"name": "r²SCAN", "program": "dft", "known_error": "On metals with no moment on V to Ni or in an f shell in our tests, it told rightly whether a magnet has a net moment or is an antiferromagnet in 4 of 7, gave moments to 7 of 18 that have no magnetic order, and made weak magnets' moments several times too large. Its competing phases and elements may have used any of our builds. Put on one zero, their energies agreed within 0.13 meV per atom in nine of ten, but about one magnetic run in fifty ended in another state."}, "notes": ["The moments are spins alone, and a site's is that within a sphere whose radius is about 0.4 of its atom's shortest bond.", "A label such as Y1 counts that element's sites, in the structure's order."], "caution": "Some of these results are doubtful; see the notes after them.", "values": {"magnetic_order": "ferrimagnetic", "kind_of_order_is_decided_in_this_method": false, "net_moment_μB_per_formula_unit": 0.3, "magnetisation_T": 0.016, "site_moments_μB": {"Y1": [0.23, 0.05], "Sc": [0.23, -0.23]}, "spin_polarisation_at_fermi_level_percent": -11, "list_of_orders": [{"order": "the ground state's order (spins opposed in half of the Sc–Sc pairs at 3.31 Å, all at 3.66 Å, none of the Sc–Y1 pairs at 5.19 Å and all at 6.35 Å)", "energy_meV_per_magnetic_atom": -6.6}, {"order": "spins opposed in half of the Sc–Sc pairs at 3.31 Å and all at 3.66 Å (0.1 μB on Y)", "energy_meV_per_magnetic_atom": -3.7}, {"order": "spins opposed in half of the Sc–Sc pairs at 3.31 Å, none at 3.66 Å, all of the Sc–Y1 pairs at 5.19 Å and all at 6.35 Å", "energy_meV_per_magnetic_atom": -2.6}, {"order": "parallel spins", "energy_meV_per_magnetic_atom": 0}]}, "structure": {"cell": {"a": 3.698, "b": 5.369, "c": 21.814}, "sites": [["Y", "2a", 0, 0, 0], ["Y", "4j", 0.5, 0, 0.3715], ["Sc", "4i", 0, 0, 0.2371], ["Mg", "2c", 0.5, 0.5, 0], ["Mg", "4j", 0.5, 0, 0.1233]], "relaxed_in": "r²SCAN", "starting_structure": "a calculated one from the Alexandria database"}, "ground_state": {"method": "r²SCAN", "program": "dft", "energy_above_hull_meV_per_atom": 36}, "notes_on_the_results": {"notes": ["By their coarse meshes of k-points, the list's energies can be several meV off.", "The polarisation is averaged over about 0.1 eV, and is negative since it favours the minority spin.", "The magnetic order is undecided, since the lowest states are too close to rank with confidence. One of them has opposed spins and no net moment, and the values are for another. Spins are opposed in half of the Sc–Sc pairs at 3.31 Å and in all at 3.70 Å. DFT often gives a metal weak moments that the real one lacks, so this one's may not be real.", "This is the lowest state found from 12 collinear starts. The list's distances and energies, per magnetic atom, are from rougher runs with fewer k-points, on the structure relaxed from parallel spins. With the two compared states relaxed and with the full k-points, this state lies 7.8 meV per magnetic atom below parallel spins. The list leaves out further states, from −1.9 up. The atoms that count as magnetic here are 1/6 of the Y and all of the Sc."]}}